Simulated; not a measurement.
{"formula": "MnPt6Ge", "space_group": "P4/mmm", "property": "plasma frequency and Fermi velocity", "method": {"name": "r²SCAN", "program": "The DFT code and BoltzTraP2 26.3.1", "known_error": "In our tests on 28 metals, its plasma frequencies missed the measured ones by 13% in the median and were mostly too high, most of all in the magnets Fe and FeSn, at 1.7 and 2.6 times the measured."}, "notes": ["BoltzTraP2 interpolated the bands from 7061 irreducible k-points. The sums over the Fermi surface are at 300 K, without spin–orbit coupling. The plasma frequency is Drude's, unscreened. All electrons are taken to have one mean free path λ, which isn't calculated. Correlations that make electrons heavier are left out.", "These are the figures of the magnetic order that is given, and can change much with that order.", "The remaining notes are on the crystal's structure and ground state.", "r²SCAN can give a metal moments that are too large, or that the real one lacks, and can choose the wrong order."], "structure": {"cell": {"a": 3.915, "c": 7.883}, "sites": [["Mn", "1a", 0, 0, 0], ["Pt", "1c", 0.5, 0.5, 0], ["Pt", "1d", 0.5, 0.5, 0.5], ["Pt", "4i", 0, 0.5, 0.2487], ["Ge", "1b", 0, 0, 0.5]], "relaxed_in": "r²SCAN", "starting_structure": "a calculated one from the Alexandria database"}, "values": {"plasma_frequency_eV": 3.72, "rms_fermi_velocity_1e5_m_per_s": 3.44, "resistivity_times_mean_free_path_1e-16_ohm_m2": 13.1, "lowest_plasma_frequency_eV": 3.21, "highest_plasma_frequency_eV": 3.95, "resistivity_times_mean_free_path_along_best_axis_1e-16_ohm_m2": 11.8, "resistivity_times_mean_free_path_along_worst_axis_1e-16_ohm_m2": 16.7}, "ground_state": {"method": "r²SCAN", "program": "dft", "energy_above_hull_meV_per_atom": 52, "magnetic_order": "antiferromagnetic"}, "notes_on_the_results": {"notes": ["The plasma frequency is 3.95 eV in the ab plane and 3.21 along c, with a root mean square of 3.72. On their own k-mesh, these sums have 0.67 states per eV and atom at the Fermi level.", "The resistivity times λ is 11.8 × 10⁻¹⁶ Ω m² in the ab plane and 16.7 along c, with a harmonic mean of 13.1."]}, "run_times": {"this_property": ["r²SCAN single point with band energies, 38 runs (16 atoms, 400 k-points, spin-polarised): from 35 s (bands at 63 k-points) to 1.9 min (bands at 372 k-points) on 16 vCPUs (AMD EPYC), summing to 55 min.", "BoltzTraP2, band interpolation and Boltzmann transport, 5 runs (16 atoms): from 4 s (18 bands, 63 irreducible k-points) to 46 s (20 bands, 2,556 irreducible k-points) on 4 vCPUs (AMD EPYC), summing to 71 s.", "BoltzTraP2, band interpolation and Boltzmann transport (16 atoms, 20 bands, 7,061 irreducible k-points): 3.0 min on 32 vCPUs (AMD EPYC).", "Together these used 16 vCPU-hours."]}}